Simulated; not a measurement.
{"formula": "Ba4Ag4Si2Te9", "space_group": "Pbam", "property": "vacancy", "of": {"defect": "Si vacancy", "charge": 0}, "method": {"name": "r²SCAN+rVV10 supercell, relaxed in a fixed cell", "program": "dft", "known_error": "In 25 pure metals the vacancy's energy was 0.3 eV from the measured one on average and up to 1.1 eV off, and five vacancies other than O's in compounds with a gap were 0.2 to 1.1 eV too low; no alloy or metallic compound was checked, and of magnetic compounds only two oxides, whose O vacancies were 0.3 and 0.9 eV too high."}, "notes": ["It is in a supercell of 76 atoms that repeats every 13.4 Å.", "In the compound the chemical potential of Si is at most its element's, and wherever it is lower, the vacancy costs less by as much.", "This functional tends to spread holes that may really be localised, with a distortion and a deep level, and no starting structure was made to localise a single one.", "Only the neutral defect was calculated, though in a crystal with a gap a charged one may cost less.", "The values leave out spin–orbit coupling.", "The remaining notes are on the crystal's structure and ground state.", "r²SCAN+rVV10 puts Cu's and Ag's filled d levels too high, so such a compound's gap is typically 0.6 to 1.1 eV too narrow, and can close."], "values": {"formation_energy_with_its_atom_put_in_its_element_eV": 1.88, "the_same_with_no_atom_moved_eV": 3.19, "element_as": "Si (space group Fd-3m)", "change_of_net_moment_muB": null}, "structure": {"cell": {"a": 8.658, "b": 13.598, "c": 10.249}, "sites": [["Ag", "4e", 0, 0, 0.1386], ["Ag", "4g", 0.2333, 0.1212, 0], ["Ba", "8i", 0.1186, 0.3246, 0.2407], ["Si", "4h", 0.078, 0.07, 0.5], ["Te", "2c", 0, 0.5, 0], ["Te", "4g", 0.0835, 0.8129, 0], ["Te", "4h", 0.0979, 0.785, 0.5], ["Te", "8i", 0.2448, 0.0632, 0.298]], "relaxed_in": "r²SCAN+rVV10", "starting_structure": "a calculated one from the Open Quantum Materials Database"}, "ground_state": {"method": "r²SCAN+rVV10", "program": "dft", "energy_above_hull_meV_per_atom": 0, "magnetic_order": "none"}, "notes_on_the_results": {"notes": ["Relaxing moves the nearest atoms: 1 Si by 0.24 Å inwards; 3 Te by between 0.64 Å inwards and 0.23 Å outwards. The only distance that shortens by 0.4 Å or more, to under 3.6 Å, is Si–Te, from 3.88 to 2.57 Å. One further Te atom moves by 0.6 Å.", "It has no moment. A state with 1.4 μB lies 0.03 eV lower in this cell. It was set aside, since it lies higher once each has its estimated correction for band filling. That estimate is rough for such a vacancy, so its moment is unsure. The crystal's gap in r²SCAN+rVV10 is 0.62 eV, and the vacancy leaves 2.0 holes in the valence band or near it. Electrons or holes crowd the band of so small a cell, and an estimate of that, 0.11 eV, has been taken off the energy. Even so, the vacancy's energy can lie 0.5 eV from a lone one's.", "A learned potential (PET-OMat) gave DFT its first guess, and found no other low minimum by pushing the atoms around this vacancy. DFT also started from the undistorted crystal, and that gave the form that counts. Four further starting structures for DFT had a new bond between two of the vacancy's anions, or one anion moved into the empty site. Those gave no clearly lower form. Also relaxed: the same site from its first guess, 0.03 eV higher (its largest move is Te's 0.80 Å and its shortest new contact is Si–Te at 2.59 Å); the same site from a starting structure with bonded anions, 0.29 eV higher (its largest move is Te's 1.35 Å and its shortest new contact is Si–Te at 2.62 Å); the same site from a starting structure with an anion in the empty site, 0.45 eV higher (its largest move is Te's 1.63 Å and its shortest new contact is Si–Te at 2.59 Å). A hybrid might put the form with bonded anions lowest, since a functional without exact exchange favours holes that are spread out. HSE with 34.5% exact exchange and spin–orbit coupling puts the Te–Te pair of CdTe's Cd vacancy 0.52 eV under the tetrahedral form (Kavanagh et al., arXiv:2103.00984)."]}, "run_times": {"this_property": ["The learned potential PET-OMat, relaxations of a supercell with a vacancy (75 atoms, 1 defect position): 84 s on 16 vCPUs (AMD EPYC).", "r²SCAN+rVV10 relaxation in a fixed cell, 10 runs (4 k-points): from 48 s (75 atoms, 8 steps) to 2.6 min (75 atoms, 14 steps) on 16 vCPUs, summing to 14 min.", "r²SCAN+rVV10 single point, 18 runs: from 23 s (75 atoms, 4 k-points) to 5.1 min (75 atoms, 3×3×3 k-mesh, spin-polarised) on 16 vCPUs, summing to 23 min.", "r²SCAN+rVV10 single point (38 atoms, 8 k-points): 25 s on 4 vCPUs (AMD EPYC).", "Together these used 10 vCPU-hours.", "Its runs, timed or not, include those on the perfect crystal, but not any shared ones behind its element's energy."]}}